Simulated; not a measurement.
{"formula": "CeIr2", "space_group": "Fd-3m", "property": "magnetic moments under pressure", "method": {"name": "r²SCAN, from cells of slightly less and more volume with the shape and atoms relaxed, at 0 K", "program": "dft", "known_error": "In our tests of r²SCAN on three strongly magnetic metals, the net moment's fall with pressure was within 12% of the measured one in two of them, but three times too small in YFe₂, and in 29 crystals whose d ln m/d ln V was 1 or more, another meta-GGA found no magnetic order in half, and typically differed by a factor of two in the rest."}, "notes": ["The values leave out spin–orbit coupling.", "The remaining notes are on the crystal's structure and ground state.", "r²SCAN leaves the 4f electron of trivalent Ce at the Fermi level, which can make an insulator a metal. A partly filled 4f shell has several states in r²SCAN, and a calculation can end in one that is up to 0.1 eV per atom above the lowest."], "caution": "Some of these results are doubtful; see the notes after them.", "values": {"log_moment_slope_with_log_volume": null, "hydrostatic_bulk_modulus_GPa": null}, "structure": {"origin_choice": 2, "cell": {"a": 7.584}, "sites": [["Ce", "8a", 0.125, 0.125, 0.125], ["Ir", "16d", 0.5, 0.5, 0.5]], "relaxed_in": "r²SCAN", "starting_structure": "a calculated one from the Materials Project"}, "ground_state": {"method": "r²SCAN", "program": "dft", "energy_above_hull_meV_per_atom": 0, "magnetic_order": "ferromagnetic", "kind_of_order_is_decided_in_this_method": false}, "notes_on_the_results": {"notes": ["Under pressure the energy jumps in a strained cell, as it does where the electrons end in another state, so the numbers that follow may be far off, and don't count as results. With 2% less and more volume (steps of 0.02 in ln V), and the shape and atoms relaxed, in the same magnetic order, the pressure changes by +4.26 and −1.64 GPa, which is a bulk modulus of 148 GPa. The integral of the spin density's size, which is 0.17 μB per atom, changes by −31.44% when squeezed and by +75.01% when stretched. Those make no single slope, as where the spin state changes. The squeezed side alone gives a d ln m/d ln V of 15.72 and the stretched side 37.50, and neither counts as a result.", "Its elastic constants didn't settle whether the structure is mechanically stable, and these results are for it with its symmetry kept.", "The remaining notes are on the crystal's structure and ground state.", "The magnetic order is undecided, since the lowest states are too close to rank with confidence. DFT often gives a metal weak moments that the real one lacks, so this one's may not be real."]}, "run_times": {"this_property": ["r²SCAN relaxation in a fixed cell, 4 runs (6 atoms, 9×9×9 k-mesh, spin-polarised, 1 step): 22 to 29 s each on 16 vCPUs (AMD EPYC), summing to 99 s."]}}